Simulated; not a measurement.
{"formula": "Mg3TeSe2", "space_group": "Cc", "property": "effective masses", "method": {"name": "r²SCAN+rVV10 without spin–orbit coupling or phonons, as the bare bands' conductivity masses, averaged over each edge's carriers at 300 K", "program": "The DFT code and BoltzTraP2 26.3.1", "known_error": "In our tests against HSE06 with spin–orbit coupling, r²SCAN's mean masses were 8% off for the electrons of 12 semiconductors and 13% off for the holes of nine, which were mostly too light."}, "notes": ["A carrier's mass is the harmonic mean over directions.", "The distance to the next band is the least at one k-point, among the states within 0.1 eV of the edge.", "Spin–orbit coupling on its heavy atoms can change the masses markedly.", "Coordinates of k are in the reciprocal axes of the conventional cell.", "The remaining notes are on the crystal's structure and ground state.", "The gap in r²SCAN+rVV10 is typically 20 to 30% too narrow, by our tests.", "With spin–orbit coupling a gap in r²SCAN+rVV10 is usually too narrow, so it needn't be nearer the real one than the gap without."], "caution": "Some of these results are doubtful; see the notes after them.", "values": {"electron_mass_mₑ": 0.21, "electron_masses_by_direction_mₑ": {"at 12° from a": 0.21, "along b": 0.21, "at 12° from the normal to the ab plane": 0.21}, "electron_density_of_states_mass_mₑ": 0.21, "effective_density_of_conduction_states_at_300_K_per_cm3": 2.4e+18, "conduction_bottom_at": "Γ", "distance_to_the_next_conduction_band_eV": 1.13, "hole_mass_mₑ": 1.4, "hole_masses_by_direction_mₑ": {"normal to the ab plane": 0.6, "along a": 2.3, "along b": 9.7}, "hole_density_of_states_mass_mₑ": 2.8, "effective_density_of_valence_states_at_300_K_per_cm3": 1.2e+20, "valence_top_at": "zone-boundary point k = (0, 1, 0)", "distance_to_the_next_valence_band_eV": 0.06}, "structure": {"cell": {"a": 7.461, "b": 12.941, "c": 7.45, "beta": 109.3}, "sites": [["Mg", "4a", 0, 0.0824, 0], ["Mg", "4a", 0.0262, 0.2391, 0.5017], ["Mg", "4a", 0.031, 0.4056, 0.0221], ["Te", "4a", 0.3934, 0.086, 0.1306], ["Se", "4a", 0.3928, 0.2544, 0.6338], ["Se", "4a", 0.3947, 0.4175, 0.1331]], "relaxed_in": "r²SCAN+rVV10", "starting_structure": "a calculated one from the Alexandria database"}, "ground_state": {"method": "r²SCAN+rVV10", "program": "dft", "energy_above_hull_meV_per_atom": 27, "magnetic_order": "none"}, "notes_on_the_results": {"notes": ["With spin–orbit coupling the valence top is at Γ, so the holes' masses may differ from these."]}, "run_times": {"this_property": ["r²SCAN+rVV10 single point with band energies, 6 runs (12 atoms, 3×3×3 k-mesh): from 14 s (bands at 55 k-points) to 80 s (bands at 320 k-points) on 16 vCPUs, summing to 4.0 min.", "BoltzTraP2, band interpolation and Boltzmann transport (12 atoms, 5 bands, 663 irreducible k-points): 27 s on 4 vCPUs (AMD EPYC).", "Together these used 66 vCPU-minutes."]}}